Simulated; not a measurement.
{"formula": "RbIF4", "space_group": "C2/c", "property": "relaxed structure and formation energy", "method": {"name": "r²SCAN", "program": "dft", "known_error": "On oxides and halides in our tests, it missed measured formation enthalpies by 0.07 eV per atom and volumes by 1% on average. Its competing phases and elements may have used any of our builds. Put on one zero, their energies agreed within 0.13 meV per atom in nine of ten, but about one magnetic run in fifty ended in another state."}, "notes": ["A learned potential took the relaxation's first steps, and DFT finished it. No distortion of lower symmetry was looked for, except any that an order of spins or orbitals brings, so the crystal may be unstable against one.", "The values with spin–orbit coupling rest on a further run, with no atom moved. All the others leave it out.", "The hull is built from a list of measured and predicted phases of these elements, in the same method. Most of those were relaxed by a learned potential and then loosely by DFT, which in a few left the potential's cell as it was.", "A label such as F1 counts that element's sites, in the structure's order.", "The formation energy is relative to bcc Rb, solid I₂ and F₂ molecules.", "The gap of a halide in r²SCAN is typically 25 to 35% too narrow, by our tests."], "caution": "Some of these results are doubtful; see the notes after them.", "structure": {"cell": {"a": 10.698, "b": 4.763, "c": 9.466, "beta": 97.92}, "sites": [["Rb", "4e", 0, 0.245, 0.25], ["I", "4c", 0.25, 0.25, 0], ["F", "8f", 0.0611, 0.2458, 0.9272], ["F", "8f", 0.2743, 0.4514, 0.3533]], "relaxed_in": "r²SCAN", "before_relaxation": {"source": "a calculated one from the Alexandria database", "space_group": "C2/c", "cell": {"a": 12.808, "b": 5.139, "c": 8.869, "beta": 107.84}, "sites": [["Rb", "4e", 0, 0.2324, 0.25], ["I", "4c", 0.25, 0.25, 0], ["F", "8f", 0.0833, 0.2163, 0.9682], ["F", "8f", 0.2159, 0.4368, 0.3511]]}}, "values": {"formation_energy_eV_per_atom": -2.018, "energy_above_hull_meV_per_atom": 26, "cohesive_energy_eV_per_atom": 2.94, "band_gap_eV": 3.57, "gap_is_direct": false, "least_direct_gap_eV": 3.74, "density_g_per_cm3": 4.01, "volume_Å3_per_atom": 19.91, "magnetic_order": "none", "formation_energy_with_spin_orbit_eV_per_atom": -2.017, "band_gap_with_spin_orbit_eV": 3.52, "least_direct_gap_with_spin_orbit_eV": 3.65, "dimensions_of_bonding": 3, "is_polar": false, "nearest_neighbours_Å": {"I–F": 2.03, "Rb–F": 2.9}, "neighbours": {"Rb": "10 F at 2.90 to 3.21 Å", "I": "4 F (2 at 2.03 and 2 at 2.04 Å) [IF₄ square]", "F1": "1 I at 2.04 Å and 3 Rb (1 at 2.90, 1 at 2.97 and 1 at 3.21 Å)", "F2": "1 I at 2.03 Å and 2 Rb at 3.07 and 3.12 Å"}, "lowest_mixture_of_other_formulas": [{"formula": "Rb2IF7", "space_group": "P-1", "share_of_atoms": 0.833, "formation_energy_eV_per_atom": -2.25, "structure_is_by_analogy": true}, {"formula": "IF5", "space_group": "C2/c", "share_of_atoms": 0.1, "formation_energy_eV_per_atom": -1.686, "structure_is_from": "the Materials Project"}, {"formula": "I2", "share_of_atoms": 0.067}], "energy_above_that_mixture_meV_per_atom": 26}, "notes_on_the_results": {"notes": ["The crystal's relaxation moved far from the starting structure.", "Another structure of this formula, one from Alexandria in space group C2/c too but with its atoms arranged differently, lies 6 meV per atom above the crystal.", "No moments survive from a start with parallel spins.", "The band gap is indirect, from a point near k = (0, 0.6, 0) to the zone-boundary point k = (1, 0, 0). The least direct gap lies at a point near k = (0.72, 0.36, 0.13). Here k is in the reciprocal axes of the conventional cell."]}, "run_times": {"relaxation_and_ground_state": ["The learned potential PET-MAD, first guess at the structure, which DFT may not use (12 atoms): 13 s on 4 vCPUs (AMD EPYC).", "r²SCAN single point, 3 runs (12 atoms): from 11 s (30 k-points) to 25 s (36 k-points, spin-polarised) on 4 vCPUs (Intel Xeon), summing to 54 s.", "r²SCAN relaxation (12 atoms, 36 k-points, 14 steps): 48 s on 4 vCPUs (Intel Xeon).", "r²SCAN relaxation (12 atoms, 50 k-points, 2 steps): 4 s on 16 vCPUs (AMD EPYC).", "r²SCAN single point with band energies (12 atoms, 50 k-points, bands at 90 k-points): 11 s on 16 vCPUs (Intel Xeon).", "r²SCAN single point with band energies (12 atoms, 50 k-points, bands at 44 k-points): 23 s on 4 vCPUs (Intel Xeon).", "r²SCAN+SOC single point with band energies (12 atoms, 30 k-points, bands at 14 k-points): 13 s on 16 vCPUs (Intel Xeon).", "Together these used 17 vCPU-minutes."]}}